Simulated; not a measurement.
{"material": "amorphous Ti₅₁Nb₃₉Si₁₀ oxide", "family": "optical oxide films and glasses", "design": {"base": "Ti", "second": "Si", "second_percent": 10, "third": "Nb", "third_percent": 39, "fourth": null, "fourth_percent": 0}, "nominal_atomic_percent": {"Nb": 12.21, "O": 68.7, "Si": 3.13, "Ti": 15.96}, "method": "One cell of this glass, which learned potentials quenched from the melt and DFT then relaxed. One cell's values scatter about the glass's. Springs kept the hot anions from pairing. So fast a quench leaves more disorder than a real glass has, and the composition may really crystallise or unmix. VASP then calculated the cells in r²SCAN+rVV10 at one k-point, without spin. A cell counts as relaxed if no force is over 0.15 eV/Å. A learned potential proposes how the ions follow a strain or a field, and directions in which it slides are pinned. That can leave one cell's modulus a fifth too high. The moduli are Voigt's averages, an upper bound. Neighbours are counted within 1.32 times the cation's usual distance to its three nearest anions, and their means are over the cations. The mean bond length averages each kind of bond's median. The formation energy is from the elements' crystals and molecules, whose runs had their own cutoff and k-meshes, with no correction. The electrons' responses are plain r²SCAN's. The spectrum is of independent electrons on a finer mesh, with the empty bands raised by HSE06's shift. Tauc's line is fitted where α is 30,000 to 200,000 per cm, and no gap is given where it ends well below the cells' lowest transitions. The index is at 633 nm, from ε∞ in a finite field, with that spectrum's dispersion.", "check_against_measurements": {"summary": "Against measurements on dense films and bulk glasses of oxides and oxynitrides, this method's mean error, and its root-mean-square error in a change, were: density 1% low and 5% (45 cases); Young's modulus 18% low and 21% (29 cases); index 1% high and 3% (34 cases); dielectric constant κ 3% low and 37% (76 cases); Tauc gap 13% low and 23% (31 cases, and 1 with no value). Over amorphous materials of all sorts, they were 1% high and 2% for 50 bond lengths, and 1% high and 13% for 53 coordination numbers. No formation energy or thermal conductivity was compared.", "properties": {"density": {"bar": "met", "least_change_taken_as_resolved": "12%"}, "Young's modulus": {"bar": "missed, with an error in a change of 21% (23% among films), against a bar of 11% and 64% for predicting no change", "least_change_taken_as_resolved": "26%"}, "refractive index": {"bar": "missed, with an error in a change of 4.1% among films, against a bar of 3.5% and 19% for predicting no change", "least_change_taken_as_resolved": "7%"}, "dielectric constant κ": {"bar": "missed, with an error in a change of 37% (45% among films), against a bar of 15% and 90% for predicting no change", "least_change_taken_as_resolved": "57%"}, "Tauc gap": {"bar": "missed, with an error in a change of 23%, against a bar of 9% and 39% for predicting no change", "least_change_taken_as_resolved": "26%"}, "mean bond length": {"bar": "missed, with an error in a change of 2.7% among films, against a bar of 2% and 22% for predicting no change", "least_change_taken_as_resolved": "4%"}, "mean coordination number": {"bar": "missed, with an error in a change of 13% (15% among films), against a bar of 10% and 69% for predicting no change", "least_change_taken_as_resolved": "17%"}}}, "atoms_in_the_cell": {"Nb": 12, "O": 68, "Si": 3, "Ti": 16}, "density_g_per_cm3": 3.777, "youngs_modulus_gpa": 76.698, "mean_coordination": 5.29, "mean_bond_length_angstrom": 1.91, "formation_energy_ev_per_atom": -3.056, "bulk_modulus_gpa": 69.2, "shear_modulus_gpa": 29.157, "failures": [], "structure_from_the_learned_potential": {"cubic_cell_side_angstrom": 11.001, "positions_angstrom": {"Nb": [[2.089, 9.187, 1.106], [3.674, 3.493, 4.166], [2.468, 8.56, 6.513], [7.725, 7.509, 5.785], [9.361, 9.228, 0.157], [2.955, 4.909, 7.654], [7.942, 3.509, 0.835], [0.081, 4.965, 9.656], [4.921, 1.903, 7.088], [5.497, 9.623, 6.689], [5.427, 6.157, 10.245], [9.073, 2.484, 9.014]], "O": [[4.182, 7.235, 4.08], [10.354, 1.198, 9.877], [5.76, 7.626, 6.731], [3.444, 3.202, 8.117], [3.687, 2.676, 2.449], [0.938, 8.852, 7.538], [10.346, 0.76, 3.384], [10.998, 6.195, 2.875], [10.489, 3.48, 3.561], [1.983, 10.465, 2.49], [1.001, 2.047, 1.934], [5.797, 2.053, 8.933], [6.52, 2.908, 1.921], [4.066, 3.202, 0.073], [0.208, 9.478, 0.614], [8.654, 6.908, 3.903], [7.711, 2.126, 10.491], [9.827, 8.772, 9.283], [8.193, 8.432, 7.599], [2.774, 9.568, 10.447], [6.387, 4.664, 0.228], [4.401, 5.896, 0.965], [3.976, 4.797, 5.83], [6.403, 7.332, 2.104], [1.084, 3.461, 10.61], [1.977, 4.678, 1.678], [8.051, 10.472, 10.756], [3.864, 9.057, 8.01], [10.085, 6.184, 8.647], [9.314, 2.45, 1.615], [10.89, 3.264, 8.542], [8.532, 5.174, 1.921], [2.384, 1.38, 10.565], [1.932, 7.318, 1.557], [1.757, 5.542, 9.038], [8.147, 0.902, 8.358], [0.088, 5.901, 0.301], [6.945, 9.214, 5.402], [1.463, 7.719, 5.106], [4.418, 5.569, 8.89], [7.041, 6.237, 9.338], [3.912, 2.122, 5.414], [1.269, 10.765, 5.423], [3.963, 8.821, 1.746], [8.554, 3.411, 7.456], [8.578, 7.421, 10.974], [1.39, 4.548, 6.703], [0.077, 2.137, 5.845], [5.076, 0.204, 10.601], [10.383, 5.419, 5.189], [8.082, 6.058, 7.07], [5.18, 8.039, 10.337], [9.178, 4.081, 10.26], [4.878, 4.711, 3.283], [1.91, 3.928, 4.26], [3.222, 6.886, 6.829], [10.85, 8.952, 3.525], [10.128, 10.828, 6.879], [8.801, 8.848, 1.947], [6.554, 5.984, 5.156], [3.893, 9.594, 5.651], [6.006, 3.466, 6.683], [6.096, 10.047, 8.557], [5.896, 0.503, 6.352], [9.772, 8.055, 5.866], [1.292, 0.972, 7.855], [8.11, 4.0, 4.641], [3.867, 0.735, 8.236]], "Si": [[10.549, 2.162, 2.599], [1.02, 5.97, 1.629], [0.463, 0.716, 6.508]], "Ti": [[4.807, 6.436, 5.537], [4.179, 1.636, 9.88], [0.626, 10.525, 3.692], [4.559, 7.264, 2.275], [10.074, 9.136, 7.441], [0.432, 3.858, 5.346], [7.506, 4.389, 6.337], [2.244, 2.958, 0.948], [10.834, 7.363, 4.432], [8.552, 7.111, 8.902], [8.14, 7.161, 1.955], [9.261, 4.95, 3.696], [6.942, 0.489, 9.594], [4.478, 9.559, 9.646], [0.937, 1.837, 9.433], [5.045, 3.962, 1.541]]}}, "structure_relaxed_by_dft": {"cubic_cell_side_angstrom": 11.031, "positions_angstrom": {"Nb": [[2.105, 9.208, 1.103], [3.685, 3.533, 4.188], [2.468, 8.584, 6.499], [7.762, 7.545, 5.808], [9.435, 9.245, 0.155], [2.929, 4.999, 7.653], [7.97, 3.529, 0.817], [0.085, 4.934, 9.658], [4.888, 1.969, 7.173], [5.499, 9.656, 6.697], [5.425, 6.162, 10.258], [9.092, 2.456, 9.034]], "O": [[4.241, 7.26, 4.09], [10.374, 1.191, 9.904], [5.787, 7.653, 6.778], [3.398, 3.245, 7.96], [3.674, 2.728, 2.452], [0.951, 8.872, 7.542], [10.388, 0.749, 3.396], [11.021, 6.204, 2.877], [10.481, 3.471, 3.611], [2.0, 10.48, 2.503], [0.991, 2.085, 1.956], [5.77, 2.124, 9.0], [6.535, 2.904, 1.881], [4.069, 3.238, 0.082], [0.218, 9.571, 0.604], [8.697, 6.919, 3.903], [7.727, 2.085, 10.53], [9.881, 8.778, 9.301], [8.233, 8.461, 7.625], [2.808, 9.662, 10.501], [6.428, 4.694, 0.214], [4.426, 5.916, 0.975], [3.971, 4.857, 5.808], [6.479, 7.357, 2.048], [1.066, 3.45, 10.633], [1.969, 4.71, 1.669], [8.085, 10.454, 10.745], [3.839, 9.134, 8.002], [10.104, 6.172, 8.66], [9.344, 2.473, 1.613], [10.922, 3.237, 8.545], [8.556, 5.155, 1.94], [2.396, 1.411, 10.632], [1.806, 7.352, 1.405], [1.762, 5.564, 9.098], [8.124, 0.917, 8.372], [0.004, 5.818, 0.297], [6.976, 9.231, 5.415], [1.469, 7.698, 5.124], [4.448, 5.521, 8.892], [7.042, 6.346, 9.391], [3.995, 2.173, 5.399], [1.288, 10.761, 5.451], [3.939, 8.758, 1.769], [8.613, 3.419, 7.467], [8.693, 7.415, 11.015], [1.347, 4.667, 6.712], [0.133, 2.129, 5.87], [5.155, 0.186, 10.665], [10.378, 5.428, 5.199], [8.074, 6.083, 7.106], [5.112, 8.042, 10.343], [9.17, 4.056, 10.249], [4.91, 4.738, 3.266], [1.9, 3.934, 4.3], [3.241, 6.918, 6.871], [10.903, 8.95, 3.534], [10.162, 10.853, 6.9], [8.872, 8.861, 1.94], [6.595, 6.035, 5.138], [3.915, 9.588, 5.632], [6.016, 3.513, 6.768], [6.098, 10.062, 8.586], [5.815, 0.51, 6.423], [9.804, 8.059, 5.886], [1.294, 0.947, 7.896], [8.09, 3.994, 4.68], [3.858, 0.783, 8.356]], "Si": [[10.564, 2.167, 2.626], [0.969, 5.971, 1.596], [0.483, 0.696, 6.531]], "Ti": [[4.863, 6.468, 5.557], [4.235, 1.616, 9.993], [0.641, 10.535, 3.7], [4.649, 7.25, 2.299], [10.117, 9.153, 7.463], [0.426, 3.87, 5.379], [7.534, 4.396, 6.393], [2.246, 2.975, 0.969], [10.856, 7.356, 4.44], [8.597, 7.13, 8.929], [8.223, 7.169, 1.941], [9.245, 4.944, 3.736], [6.977, 0.466, 9.671], [4.486, 9.589, 9.641], [0.951, 1.824, 9.473], [5.067, 3.985, 1.539]]}}, "run_times": ["melt and quench on the learned potential PET-MAD-S 1.6 (with VASP's single points, to correct its pressure), 6 runs (96 to 99 atoms): 4,321 to 8,612 s each on 4 vCPUs (AMD EPYC, Intel Xeon).", "r²SCAN+rVV10 relaxation in VASP, 6 runs (96 to 99 atoms): 381 to 1,239 s each on 16 vCPUs (AMD EPYC, Intel Xeon).", "r²SCAN response to a field in VASP, 4 runs (96 to 99 atoms): 1,202 to 3,425 s each on 16 vCPUs (AMD EPYC, Intel Xeon).", "r²SCAN+rVV10 force constants in VASP, 4 runs (96 to 99 atoms): 835 to 1,593 s each on 16 vCPUs (AMD EPYC, Intel Xeon).", "r²SCAN+rVV10 elastic constants in VASP, 6 runs (96 to 99 atoms): 933 to 2,121 s each on 16 vCPUs (AMD EPYC, Intel Xeon).", "HSE06 levels in VASP, 4 runs (96 to 99 atoms): 212 to 252 s each on 16 vCPUs (AMD EPYC, Intel Xeon).", "r²SCAN optical spectrum in VASP, 4 runs (96 to 99 atoms): 545 to 1,225 s each on 16 vCPUs (AMD EPYC, Intel Xeon).", "r²SCAN response to a field in VASP (again, by damped steps, as the Born charges had missed their sum rule) (99 atoms): 2,941 s on 16 vCPUs (Intel Xeon)."]}